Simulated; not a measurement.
{"formula": "Rh4Pt", "space_group": "Immm", "property": "electric field gradients and quadrupole couplings", "method": {"name": "r²SCAN", "program": "dft", "known_error": "These runs use's own PAW data, which differ from the ground state's."}, "notes": ["The gradients are for atoms at rest. Vzz is the tensor's principal value of largest size. A site's number counts its element's sites in the structure's order.", "Spin–orbit coupling is left out, which can move the gradients at and beside Pt. In our tests it moved some heavy elements' by next to nothing, and Bi's in Bi₂Se₃ by over half.", "We haven't compared a gradient at Pt with measurement, so the known error doesn't cover it.", "The remaining notes are on the crystal's structure and ground state.", "Another structure of this formula, one from Alexandria in space group I4/m, lies 6 meV per atom below the crystal."], "caution": "Some of these results are doubtful; see the notes after them.", "structure": {"cell": {"a": 2.706, "b": 3.825, "c": 13.557}, "sites": [["Rh", "4i", 0, 0, 0.2011], ["Rh", "4i", 0, 0, 0.3974], ["Pt", "2a", 0, 0, 0]], "relaxed_in": "r²SCAN", "starting_structure": "a calculated one from the Alexandria database"}, "values": {"sites": {"Rh1": {"Vzz_1e21_V_per_m2": 0.55, "asymmetry": 0.49}, "Rh2": {"Vzz_1e21_V_per_m2": 0.23, "asymmetry": 0.91}, "Pt": {"Vzz_1e21_V_per_m2": -1.93, "asymmetry": 0.03, "Vzz_axis": "along a (towards a neighbouring Pt)"}}}, "ground_state": {"method": "r²SCAN", "program": "dft", "energy_above_hull_meV_per_atom": 7, "magnetic_order": "none"}, "notes_on_the_results": {"notes": ["By Löwdin's projections in the DFT code, Pt's d orbitals hold 8.85 electrons, and dxy + dx²−y² − (dxz + dyz)/2 − dz² is +0.01, with z along the axis of Vzz. These counts move charge from anions to cations, so they compare only between sites with like neighbours, and to about 0.03 electron. A positive imbalance makes Vzz more positive, but uneven p orbitals, which aren't counted, often outweigh it.", "The gradient at Pt is what is left of large parts that cancel.", "At Rh1 and Rh2, a coarser mesh of k-points may change the gradient by up to a quarter, or by 0.04 × 10²¹ V/m² where it is small.", "Where the asymmetry is near 1, Vzz's sign and axis say little."]}, "run_times": {"this_property": ["r²SCAN single point with electric field gradients (5 atoms, 5,400 k-points): 61 s on 4 vCPUs (Intel Xeon).", "r²SCAN single point with electric field gradients on a coarser k-mesh as a check (5 atoms, 2,688 k-points): 37 s on 4 vCPUs (Intel Xeon).", "r²SCAN single point (5 atoms, 1,280 k-points): 23 s on 4 vCPUs (AMD EPYC).", "Together these used 8.1 vCPU-minutes."]}}